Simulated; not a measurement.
{"formula": "Li2ZrF6", "space_group": "C2/c", "property": "Seebeck coefficient against doping and temperature", "of": {"carriers": "holes"}, "method": {"name": "Boltzmann equation at a constant relaxation time, on HSE06's bands with spin–orbit coupling, as our own script fitted them to its levels and r²SCAN's", "program": "The DFT code and BoltzTraP2 26.3.1", "known_error": "In our only tests with gaps over 1 eV in r²SCAN, on three oxides and TiCoSb, whose gaps reach 2.2 eV, it fell short of all 14 measured coefficients, typically by a third."}, "notes": ["BoltzTraP2 interpolated the bands from 76 k-points that symmetry leaves distinct, and misses further points near the edges by about 2 meV.", "Each mass is that of one parabolic band with as many holes and the same conductivity or Seebeck coefficient.", "The values without an axis are for grains of all orientations side by side. In so low a symmetry the axes are the conductivity's principal ones, which are found anew at each doping and temperature.", "While one sign of carrier conducts, the coefficient depends on how the relaxation time changes with energy, and not on its length. The second set of values has scattering in proportion to the density of states, which in doped crystals missed measurements by more, nearly always falling short, and sometimes had the wrong sign.", "Doping only moves the Fermi level in the static crystal's bands, which is crude at 10²¹ per cm³. Phonon drag and polarons are left out, and whether the crystal can be so doped or so heated isn't calculated.", "The remaining notes are on the crystal's structure and ground state.", "The gap of a halide in r²SCAN is typically 25 to 35% too narrow, by our tests."], "caution": "Some of these results are doubtful; see the notes after them.", "values": {"net_doping_per_cm3": [1e+18, 1e+19, 1e+20, 1e+21], "seebeck_coefficient_microvolt_per_K": {"300 K": [749, 551, 353, 162], "600 K": [823, 625, 427, 230], "900 K": [872, 674, 476, 279]}, "seebeck_coefficient_with_scattering_by_density_of_states_microvolt_per_K": {"300 K": [688, 490, 294, 116], "600 K": [775, 577, 379, 183], "900 K": [828, 629, 431, 234]}, "seebeck_coefficient_by_axis_microvolt_per_K": {"best conducting": {"300 K": [739, 541, 343, 150], "600 K": [798, 599, 401, 202], "900 K": [838, 640, 442, 243]}, "second": {"300 K": [775, 576, 379, 188], "600 K": [855, 657, 459, 263], "900 K": [898, 700, 501, 304]}, "third": {"300 K": [745, 547, 351, 171], "600 K": [854, 655, 458, 266], "900 K": [917, 719, 521, 326]}}, "conductivity_over_relaxation_time_1e18_per_ohm_m_s": {"300 K": [0.0044, 0.044, 0.43, 3.8], "600 K": [0.0025, 0.025, 0.25, 2.3], "900 K": [0.0016, 0.016, 0.16, 1.6]}, "conductivity_over_relaxation_time_by_axis_1e18_per_ohm_m_s": {"best conducting": {"300 K": [0.0084, 0.083, 0.82, 7.1], "600 K": [0.0042, 0.042, 0.41, 3.7], "900 K": [0.0024, 0.024, 0.24, 2.2]}, "second": {"300 K": [0.0033, 0.033, 0.33, 3.2], "600 K": [0.0024, 0.024, 0.24, 2.3], "900 K": [0.0018, 0.018, 0.18, 1.8]}, "third": {"300 K": [0.0015, 0.015, 0.15, 1.2], "600 K": [0.00096, 0.0096, 0.095, 0.9], "900 K": [0.00075, 0.0075, 0.075, 0.73]}}, "fermi_level_below_the_valence_band_top_eV": {"300 K": [-0.17, -0.11, -0.05, 0.02], "600 K": [-0.4, -0.28, -0.16, -0.03], "900 K": [-0.65, -0.48, -0.3, -0.11]}, "conductivity_mass_in_electron_masses": {"300 K": [6.4, 6.4, 6.5, 7.3], "600 K": [11, 11, 11, 12], "900 K": [17, 17, 17, 18]}, "seebeck_mass_in_electron_masses": {"300 K": [7.2, 7.2, 7.2, 6.9], "600 K": [6.4, 6.4, 6.4, 6.2], "900 K": [6.3, 6.3, 6.3, 6.2]}, "highest_power_factor_over_relaxation_time_1e10_W_per_m_K2_s": {"300 K": 10, "600 K": 12, "900 K": 12}, "doping_at_that_power_factor_per_cm3": {"300 K": 8e+20, "600 K": 1e+21, "900 K": 1e+21}, "seebeck_coefficient_at_that_power_factor_microvolt_per_K": {"300 K": 178, "600 K": 230, "900 K": 279}, "gap_of_these_bands_eV": 7.96}, "structure": {"cell": {"a": 10.033, "b": 7.813, "c": 5.101, "beta": 113.93}, "sites": [["Li", "8f", 0.2145, 0.0815, 0.4064], ["Zr", "4e", 0, 0.6823, 0.25], ["F", "8f", 0.1222, 0.4507, 0.1482], ["F", "8f", 0.1276, 0.124, 0.0024], ["F", "8f", 0.1267, 0.2413, 0.5503]], "relaxed_in": "r²SCAN", "starting_structure": "a calculated one from the Materials Project"}, "ground_state": {"method": "r²SCAN", "program": "dft", "energy_above_hull_meV_per_atom": 37, "magnetic_order": "none"}, "notes_on_the_results": {"notes": ["The holes are so heavy that they may hop rather than move in bands, which the calculation assumes.", "The bands are r²SCAN's, corrected by a fit to HSE06's own levels at 42 k-points. Near the edges the fit misses a point that is left out of it by about 3 meV, on average.", "The bands have a gap of 7.96 eV, against a gap of 6.38 eV in r²SCAN with spin–orbit coupling.", "Within 0.3 eV of their top, the valence bands have maxima at Γ (one valley), at the zone-boundary point k = (1, 0, 0) (one valley, 0.01 eV lower), at a point near k = (0.67, 0, −0.04) (2 valleys, 0.10 eV lower), at the zone-boundary point k = (1, 0, −0.5) (one valley, 0.16 eV lower) and further off at other points. Here k is in the reciprocal axes of the conventional cell. Valleys with a barrier of under 15 meV between them count as one.", "The highest power factor is sought among the dopings of 10¹⁷ to 10²¹ per cm³ that give the coefficient the carriers' own sign, and leave the Fermi level within 0.5 eV of the gap. At 600 and 900 K it is still rising at one of those limits.", "The remaining notes are on the crystal's structure and ground state.", "The crystal lies 37 meV per atom above another structure of this formula, a measured one (COD 8100295) in space group P2_1/c."]}, "run_times": {"this_property": ["r²SCAN+SOC single point with band energies, 3 runs (18 atoms, 60 k-points): from 12 s (bands at 12 k-points) to 32 s (bands at 66 k-points) on 16 vCPUs (Intel Xeon), summing to 61 s.", "Gaussian-process model of a hybrid's correction to the bands, 3 runs: 2 s each on 4 vCPUs (AMD EPYC), summing to 6 s.", "HSE06+SOC single point with band energies, 2 runs (18 atoms, 30 k-points, light settings): 2.0 min (bands at 12 k-points) and 2.5 min (bands at 18 k-points) on 16 vCPUs (Intel Xeon).", "BoltzTraP2, band interpolation and Boltzmann transport (18 atoms, 19 bands, 76 irreducible k-points): 8 s on 4 vCPUs (AMD EPYC).", "BoltzTraP2, band interpolation and search for valleys (18 atoms, 19 bands, 76 irreducible k-points): 3 s on 4 vCPUs (AMD EPYC).", "Together these used 89 vCPU-minutes."]}}